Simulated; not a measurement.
{"formula": "In2(TeO3)3", "space_group": "Pnma", "property": "refractive index and optical absorption", "method": {"name": "r²SCAN by independent particles, moved to HSE06's gap, without excitons, local fields, phonons or spin–orbit coupling", "program": "dft", "known_error": "In our tests on 54 crystals with direct gaps over 1.2 eV, it missed the refractive index measured below the gap by 3% on average, while Abbe numbers were about a quarter too high, and absorption near the edge was often only half the measured."}, "notes": ["Local fields, which are strong in a molecule or a molecular ion, would lower the index most along its bonds, and can halve the birefringence. If p, d or f levels of Te form a band edge, spin–orbit coupling mixes them, which can brighten a weak or forbidden transition, though not one that parity forbids, and can shrink the spread between polarisations.", "Coordinates of k are in the reciprocal axes of the conventional cell.", "The remaining notes are on the crystal's structure and ground state.", "The gap in r²SCAN is typically 20 to 30% too narrow, by our tests."], "caution": "Some of these results are doubtful; see the notes after them.", "values": {"refractive_index_at_long_wavelengths": 2.09, "electronic_permittivity": 4.36, "refractive_index_at_589_nm": 2.15, "refractive_index_at_589_nm_by_polarisation": {"along a": 2.09, "along b": 2.17, "along c": 2.2}, "birefringence_at_long_wavelengths": 0.094, "birefringence_at_589_nm": 0.104, "abbe_number": 24, "onset_of_direct_absorption_at_1_per_μm_eV": 4.38, "onset_above_band_gap_eV": 0.05, "onset_of_direct_absorption_at_10_per_μm_eV": 4.71, "direct_absorption_at_589_nm_per_μm": 0, "efficiency_of_an_ideal_solar_cell_0.5_μm_thick_by_direct_absorption_percent": 0.0}, "structure": {"cell": {"a": 8.151, "b": 18.334, "c": 5.483}, "sites": [["In", "8d", 0.1872, 0.0632, 0.2065], ["Te", "4c", 0.1535, 0.25, 0.272], ["Te", "8d", 0.1354, 0.6303, 0.1854], ["O", "4c", 0.3552, 0.25, 0.4461], ["O", "8d", 0.065, 0.572, 0.9087], ["O", "8d", 0.1534, 0.1242, 0.5417], ["O", "8d", 0.1772, 0.5414, 0.3757], ["O", "8d", 0.2087, 0.1734, 0.0513]], "relaxed_in": "r²SCAN", "starting_structure": "a calculated one from the Materials Project"}, "ground_state": {"method": "r²SCAN", "program": "dft", "energy_above_hull_meV_per_atom": 0, "magnetic_order": "none"}, "notes_on_the_results": {"notes": ["Every transition is moved up by 0.77 eV, which makes the least direct gap 4.36 eV, as in HSE06. The band gap in HSE06 is 4.34 eV, and without phonons nothing is absorbed between the two.", "The transition across r²SCAN's least direct gap, at a point near k = (0, 0, 0.07), is weak: its Kane energy 2|p|²/m is 0.12 eV, as a mean over polarisations (0.06 along a, 0.31 along b and 0.00 along c). Several states lie at each end, and the Kane energy is summed over those at one end. The first transition at that point whose mean Kane energy is 1 eV or more lies 0.39 eV higher.", "Some polarisation reaches 1 per μm at 4.36 eV, and at 4.60 eV all of them do, a spread of 0.25 eV. By axis, it is first reached at 4.60 eV along a, 4.36 eV along b and 4.50 eV along c.", "Up to 11 eV, the mean ε₂, smoothed, has peaks of 5.8 at 5.8 eV and 5.7 at 6.7 eV.", "Spin–orbit coupling, which is left out, narrows the least direct gap by 0.05 eV, and may move the onsets by as much.", "The onsets share the error of HSE06's gap. In our tests on crystals other than halides to which it gave 4 to 6 eV, HSE06 missed 14 measured band gaps by 0.4 eV on average, nearly always too narrow, and 28 edges of absorption by as much, either way."]}, "run_times": {"this_property": ["HSE06 single point with band energies (56 atoms, 8 k-points, bands at 6 k-points): 76 s on 32 vCPUs (AMD EPYC).", "r²SCAN single point with independent-particle optics, 2 runs (56 atoms, 24 k-points): 38 s (1 k-point for the optics, 98 empty bands) and 14 min (172 empty bands) on 16 vCPUs (AMD EPYC).", "Together these used 4.6 vCPU-hours."]}}